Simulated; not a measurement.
{"formula": "C24H14", "space_group": "P2_1/c", "property": "band gap", "method": {"name": "HSE06, without phonons or spin–orbit coupling, but for the values that name the coupling", "program": "dft", "known_error": ""}, "notes": ["HSE06's band edges were sought on its k-mesh, at points where the ground state's bands lie at or near their edges, and where its own levels pointed to a narrower gap. So a place that symmetry doesn't fix is usually taken from those bands, and is only rough.", "Coordinates of k are in the reciprocal axes of the conventional cell."], "structure": {"cell": {"a": 11.504, "b": 5.394, "c": 11.157, "beta": 90.95}, "sites": [["C", "4e", 0.0238, 0.2536, 0.3931], ["C", "4e", 0.0318, 0.6026, 0.0275], ["C", "4e", 0.142, 0.2197, 0.3609], ["C", "4e", 0.1546, 0.6381, 0.9983], ["C", "4e", 0.1948, 0.1244, 0.7785], ["C", "4e", 0.2075, 0.0246, 0.4153], ["C", "4e", 0.2232, 0.6766, 0.5505], ["C", "4e", 0.3115, 0.1553, 0.7488], ["C", "4e", 0.3272, 0.5023, 0.8864], ["C", "4e", 0.3406, 0.6521, 0.5234], ["C", "4e", 0.3772, 0.3387, 0.8023], ["C", "4e", 0.3925, 0.6907, 0.943], ["H", "4e", 0.0216, 0.592, 0.6489], ["H", "4e", 0.1442, -0.0245, 0.7386], ["H", "4e", 0.187, 0.5474, 0.6142], ["H", "4e", 0.3493, 0.0308, 0.6837], ["H", "4e", 0.3908, 0.507, 0.5668], ["H", "4e", 0.4684, 0.1389, 0.2812], ["H", "4e", 0.484, 0.7085, 0.923]], "relaxed_in": "r²SCAN+rVV10", "starting_structure": "a measured one from the Crystallography Open Database"}, "values": {"band_gap_eV": 1.29, "gap_type": "indirect", "valence_top_at": "zone-boundary point k = (0, 0.5, 0.5)", "conduction_bottom_at": "zone-boundary point k = (0.5, 0, 0)", "least_direct_gap_eV": 1.37, "least_direct_gap_at": "near k = (0, 0.44, 0)", "band_gap_with_spin_orbit_eV": 1.29}, "ground_state": {"method": "r²SCAN+rVV10", "program": "dft", "energy_above_hull_meV_per_atom": 149, "band_gap_eV": 0.91, "magnetic_order": "none"}, "notes_on_the_results": {"notes": ["Spin–orbit coupling doesn't change the gap in r²SCAN on this structure, and so is taken not to change HSE06's.", "The remaining notes are on the crystal's structure and ground state.", "Its volume ends 5% smaller than in the measured structure from which it began. The calculation leaves out thermal and zero-point expansion."]}, "run_times": {"this_property": ["HSE06 single point with band energies (76 atoms, 20 k-points, bands at 10 k-points): 82 s on 32 vCPUs (Intel Xeon).", "r²SCAN single point, 2 runs (76 atoms): 13 s (12 k-points) and 17 s (72 k-points) on 16 vCPUs.", "r²SCAN single point with band energies, 2 runs (76 atoms, 36 k-points): 29 s (bands at 56 k-points) and 96 s (bands at 73 k-points) on 16 vCPUs (Intel Xeon).", "r²SCAN+SOC single point with band energies (76 atoms, 24 k-points, with a search for the band edges over many further k-points): 67 s on 16 vCPUs (Intel Xeon).", "Together these used 1.7 vCPU-hours.", "Of these, the runs added for a study of the band edges with spin–orbit coupling (methods run: r²SCAN, r²SCAN+SOC) used 59 vCPU-minutes.", "A calculation may also rest on runs that weren't added for it."]}}